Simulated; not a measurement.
{"formula": "La2YScO6", "space_group": "P2_1/c", "property": "phonon spectrum", "method": {"name": "harmonic phonons by finite displacements in r²SCAN", "program": "The DFT code for the forces and phonopy 4.13 for the interpolation, with our own scripts for the force constants and sums", "known_error": "In our tests of r²SCAN on insulators without moments, the highest optical frequency at Γ, without any longitudinal shift, was typically 1.3% from the measured one (91 crystals) and the entropy at 298 K 1.2% (62), with nine in ten within about 6 and 4%, but one soft polar mode was 30% too low."}, "notes": ["The force constants are from frozen waves at 8 distinct wavevectors, on a superlattice that is at least 11 Å across.", "The LO–TO splitting is from Born charges and ε∞ found by perturbation theory with r²SCAN.", "The sums over the modes are given whether or not the crystal survives to each temperature, and leave out anharmonicity and thermal expansion.", "An instability between the calculated wavevectors could be missed, as could a weak one to a uniform strain.", "The Debye temperature is that of a Debye spectrum with the same mean frequency, and can lie far from the usual one, which rests on the sound waves.", "The dispersion's lines are in the reciprocal axes of the conventional cell, and run from Γ up to the wave that doubles the primitive cell. A point with * is interpolated, which is least sure for the lowest branches, and can make a real mode imaginary. At ζ = 0 the longitudinal modes have their shift for that direction.", "Wavevectors q are in the reciprocal axes of the conventional cell.", "The remaining notes are on the crystal's structure and ground state.", "The gap in r²SCAN is typically 20 to 30% too narrow, by our tests."], "structure": {"cell": {"a": 5.776, "b": 5.957, "c": 10.094, "beta": 124.6}, "sites": [["La", "4e", 0.264, 0.0488, 0.7496], ["Y", "2a", 0, 0, 0], ["Sc", "2d", 0.5, 0, 0.5], ["O", "4e", 0.1428, 0.0466, 0.2583], ["O", "4e", 0.266, 0.6915, 0.06], ["O", "4e", 0.374, 0.2056, 0.0631]], "relaxed_in": "r²SCAN", "starting_structure": "a calculated one from the Alexandria database"}, "values": {"has_imaginary_modes": false, "highest_frequency_cm-1": 634, "optical_frequencies_at_gamma_cm-1": [87, 92, 94, 101, 110, 110, 111, 114, 124, 135, 143, 146, 160, 161, 173, 174, 201, 203, 209, 229, 232, 238, 238, 243, 250, 272, 280, 290, 294, 302, 311, 313, 316, 317, 327, 338, 360, 363, 379, 389, 389, 398, 412, 431, 438, 444, 446, 451, 459, 468, 474, 486, 491, 504, 576, 627, 634], "frequencies_at_zone_boundary_cm-1": {"q = (1/2, 1/2, 1/2)": [54, 54, 69, 69, 91, 91, 99, 99, 103, 103, 144, 144, 155, 155, 166, 166, 176, 176, 192, 192, 202, 202, 209, 209, 221, 221, 256, 256, 280, 280, 286, 286, 299, 299, 322, 322, 339, 339, 353, 353, 357, 357, 373, 373, 422, 422, 447, 447, 454, 454, 454, 454, 481, 481, 520, 520, 598, 598, 619, 619], "q = (0, 0, 1/2)": [62, 62, 68, 68, 82, 82, 102, 102, 116, 116, 125, 125, 136, 136, 154, 154, 183, 183, 186, 186, 217, 217, 222, 222, 240, 240, 250, 250, 271, 271, 299, 299, 304, 304, 322, 322, 333, 333, 340, 340, 385, 385, 387, 387, 436, 436, 440, 440, 459, 459, 468, 468, 474, 474, 482, 482, 589, 589, 631, 631], "q = (0, 1/2, 1/2)": [63, 63, 74, 74, 82, 82, 93, 93, 106, 106, 122, 122, 166, 166, 169, 169, 183, 183, 198, 198, 203, 203, 227, 227, 240, 240, 250, 250, 280, 280, 287, 287, 300, 300, 324, 324, 347, 347, 350, 350, 364, 364, 371, 371, 435, 435, 446, 446, 456, 456, 470, 470, 476, 476, 484, 484, 618, 618, 620, 620], "q = (1/2, 0, 0)": [65, 74, 81, 82, 86, 92, 95, 96, 96, 104, 109, 119, 144, 146, 149, 157, 189, 192, 195, 198, 206, 219, 223, 226, 231, 234, 245, 254, 264, 274, 283, 298, 304, 306, 308, 311, 333, 333, 344, 348, 359, 368, 376, 377, 431, 435, 441, 444, 451, 455, 460, 460, 487, 498, 504, 513, 612, 617, 620, 622], "q = (0, 1/2, 0)": [73, 73, 80, 80, 87, 87, 95, 95, 108, 108, 120, 120, 139, 139, 175, 175, 185, 185, 195, 195, 211, 211, 214, 214, 240, 240, 257, 257, 279, 279, 289, 289, 311, 311, 316, 316, 334, 334, 352, 352, 365, 365, 373, 373, 433, 433, 447, 447, 455, 455, 463, 463, 480, 480, 491, 491, 612, 612, 623, 623], "q = (1/2, 0, 1/2)": [75, 75, 76, 76, 81, 81, 90, 90, 108, 108, 134, 134, 136, 136, 154, 154, 182, 182, 194, 194, 210, 210, 221, 221, 228, 228, 247, 247, 275, 275, 294, 294, 309, 309, 320, 320, 324, 324, 348, 348, 360, 360, 371, 371, 427, 427, 445, 445, 452, 452, 458, 458, 494, 494, 510, 510, 615, 615, 620, 620], "q = (1/2, 1/2, 0)": [80, 80, 82, 82, 84, 84, 90, 90, 108, 108, 121, 121, 168, 168, 170, 170, 180, 180, 187, 187, 194, 194, 202, 202, 242, 242, 252, 252, 272, 272, 283, 283, 309, 309, 315, 315, 341, 341, 360, 360, 360, 360, 366, 366, 431, 431, 443, 443, 449, 449, 457, 457, 497, 497, 500, 500, 603, 603, 619, 619]}, "dispersion_cm-1": {"(ζ, 0, 0)": {"ζ = 0": [0, 0, 0, 87, 92, 98, 101, 110, 110, 114, 117, 124, 135, 146, 160, 161, 173, 174, 179, 201, 203, 209, 229, 238, 238, 243, 250, 254, 272, 280, 290, 295, 303, 311, 313, 317, 323, 338, 354, 363, 379, 389, 389, 398, 412, 428, 434, 444, 446, 451, 459, 468, 472, 473, 491, 504, 576, 614, 627, 634], "ζ = 1/4*": [51, 57, 71, 81, 87, 87, 97, 99, 109, 114, 118, 132, 134, 151, 153, 162, 173, 174, 183, 188, 206, 221, 223, 232, 233, 239, 250, 254, 275, 278, 285, 303, 303, 312, 314, 320, 327, 331, 340, 343, 366, 374, 380, 386, 423, 433, 444, 447, 449, 457, 457, 465, 482, 487, 492, 508, 596, 611, 624, 631], "ζ = 1/2": [65, 74, 81, 82, 86, 92, 95, 96, 96, 104, 109, 119, 144, 146, 149, 157, 189, 192, 195, 198, 206, 219, 223, 226, 231, 234, 245, 254, 264, 274, 283, 298, 304, 306, 308, 311, 333, 333, 344, 348, 359, 368, 376, 377, 431, 435, 441, 444, 451, 455, 460, 460, 487, 498, 504, 513, 612, 617, 620, 622]}, "(0, ζ, 0)": {"ζ = 0": [0, 0, 0, 88, 94, 94, 101, 110, 110, 111, 114, 124, 136, 143, 146, 160, 172, 174, 187, 202, 203, 211, 229, 232, 238, 243, 250, 268, 280, 282, 290, 294, 302, 311, 315, 316, 327, 338, 360, 362, 363, 389, 389, 398, 411, 414, 431, 438, 446, 451, 456, 468, 473, 486, 491, 499, 576, 627, 627, 634], "ζ = 1/4*": [45, 51, 79, 85, 89, 96, 97, 100, 105, 114, 114, 127, 130, 140, 156, 162, 176, 179, 192, 195, 211, 218, 219, 228, 239, 241, 250, 258, 280, 288, 289, 298, 300, 314, 316, 320, 321, 340, 340, 356, 365, 378, 382, 389, 422, 436, 439, 444, 450, 451, 455, 464, 473, 480, 495, 498, 587, 625, 625, 630], "ζ = 1/2": [73, 73, 80, 80, 87, 87, 95, 95, 108, 108, 120, 120, 139, 139, 175, 175, 185, 185, 195, 195, 211, 211, 214, 214, 240, 240, 257, 257, 279, 279, 289, 289, 311, 311, 316, 316, 334, 334, 352, 352, 365, 365, 373, 373, 433, 433, 447, 447, 455, 455, 463, 463, 480, 480, 491, 491, 612, 612, 623, 623]}, "(0, 0, ζ)": {"ζ = 0": [0, 0, 0, 87, 92, 96, 101, 110, 110, 114, 124, 135, 142, 146, 148, 161, 167, 173, 174, 201, 203, 209, 231, 238, 238, 243, 250, 251, 272, 280, 290, 296, 306, 311, 313, 317, 326, 338, 359, 363, 379, 389, 389, 398, 412, 416, 431, 444, 444, 451, 459, 468, 473, 486, 491, 504, 576, 595, 627, 634], "ζ = 1/4*": [34, 37, 58, 78, 90, 90, 103, 106, 106, 111, 128, 134, 139, 141, 150, 160, 172, 176, 182, 197, 206, 210, 228, 237, 239, 242, 244, 252, 270, 279, 295, 295, 307, 307, 318, 320, 325, 337, 349, 352, 381, 387, 388, 391, 420, 433, 440, 443, 447, 451, 460, 469, 473, 484, 487, 494, 581, 593, 628, 634], "ζ = 1/2": [62, 62, 68, 68, 82, 82, 102, 102, 116, 116, 125, 125, 136, 136, 154, 154, 183, 183, 186, 186, 217, 217, 222, 222, 240, 240, 250, 250, 271, 271, 299, 299, 304, 304, 322, 322, 333, 333, 340, 340, 385, 385, 387, 387, 436, 436, 440, 440, 459, 459, 468, 468, 474, 474, 482, 482, 589, 589, 631, 631]}}, "density_of_states": {"bin_width_cm-1": 40, "percent_of_modes": [0, 6, 12, 6, 10, 9, 7, 9, 8, 6, 4, 10, 6, 0, 1, 6]}, "mean_frequency_cm-1": 292, "mean_frequency_by_element_cm-1": {"La": 127, "Y": 206, "Sc": 287, "O": 363}, "debye_temperature_of_the_mean_frequency_K": 561, "widest_gap_cm-1": 56, "branch_groups": [{"branches": 44, "range_cm-1": [0, 399], "kinetic_energy_percent": {"O": 47, "La": 27, "Y": 13, "Sc": 13}}, {"branches": 12, "range_cm-1": [411, 520], "kinetic_energy_percent": {"O": 95}}, {"branches": 4, "range_cm-1": [576, 634], "kinetic_energy_percent": {"O": 94}}], "zero_point_energy_meV_per_atom": 54.4, "vibrational_free_energy_meV_per_atom": {"50 K": 54, "100 K": 52, "200 K": 41, "298 K": 21, "600 K": -78, "1000 K": -266}, "vibrational_entropy_J_per_K_mol_atoms": {"50 K": 1.7, "100 K": 6.2, "200 K": 15.4, "298 K": 23.1, "600 K": 38.8, "1000 K": 51.1}, "isochoric_heat_capacity_J_per_K_mol_atoms": {"50 K": 3.8, "100 K": 9.5, "200 K": 17.2, "298 K": 20.7, "600 K": 23.7, "1000 K": 24.5}, "isochoric_specific_heat_at_298_K_J_per_g_K": 0.407, "mean_on_site_force_constant_N_per_m": {"La": 182, "Y": 266, "Sc": 245, "O": 143}, "rms_displacement_along_one_axis_at_298_K_Å": {"La": 0.077, "Y": 0.065, "Sc": 0.065, "O": 0.092}, "rms_displacement_along_one_axis_at_0_K_Å": {"La": 0.035, "Y": 0.034, "Sc": 0.04, "O": 0.06}, "rms_displacement_by_axis_at_298_K_Å": {"La": {"a": 0.076, "b": 0.073, "c": 0.079}, "Y": {"a": 0.065, "b": 0.064, "c": 0.067}, "Sc": {"a": 0.065, "b": 0.064, "c": 0.064}, "O": {"a": 0.089, "b": 0.09, "c": 0.093}}}, "ground_state": {"method": "r²SCAN", "program": "dft", "energy_above_hull_meV_per_atom": 21, "magnetic_order": "none"}, "notes_on_the_results": {"notes": ["The optical frequencies at Γ are without the shift of the longitudinal modes, which takes none above the highest.", "The zone's boundary is listed only where a wave doubles the cell. The softest mode there has 67% of its kinetic energy on La, 20% on O and 11% on Y."]}, "run_times": {"this_property": ["r²SCAN single point, 37 runs (20 atoms, 32 k-points): 23 to 36 s each on 4 vCPUs (AMD EPYC), summing to 18 min.", "r²SCAN single point, 108 runs (40 atoms, 16 k-points): 11 to 23 s each on 16 vCPUs (AMD EPYC), summing to 28 min.", "r²SCAN DFPT permittivity and Born charges with their ground state (20 atoms, 36 k-points, further k-points of its own for the field's response): 17 s on 16 vCPUs (AMD EPYC).", "phonopy, phonon spectrum and thermal properties from given force constants (20 atoms): 5 s on 4 vCPUs (AMD EPYC).", "phonopy, phonon density of states from given force constants (20 atoms): 2 s on 4 vCPUs (AMD EPYC).", "phonopy, phonon dispersion from given force constants (20 atoms): 1 s on 4 vCPUs (AMD EPYC).", "Together these used 8.7 vCPU-hours."]}}